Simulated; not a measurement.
{"material": "MoSTe on WSeS", "family": "stacked monolayers of transition-metal dichalcogenides", "design": {"first": "WSeS", "second": "MoSTe"}, "what": "The band offsets of one monolayer on another. The barrier for an electron is the second sheet's conduction edge less the first's, and for a hole the first's valence edge less the second's. Where a sheet's two faces are of different elements, the one named last faces the other sheet. A polar sheet's free structure may be given either way up. No sheet's stability was tested. Structures are Cartesian, in Å.", "method": "Each free sheet is relaxed in r²SCAN+rVV10 within its structure type, after a rough relaxation in PBEsol. Its band edges against the vacuum are HSE06's, with r²SCAN's shift by spin–orbit coupling. A slightly strained common cell, relaxed in r²SCAN+rVV10, adds the dipole that joining makes. It stands for a twisted or incommensurate stack, on which the spacing and binding depend. The sheets' mixing of states and screening of each other are left out, as are excitons, and an alloy is one ordered cell. All is in VASP, without spin polarisation.", "check_against_measurements": {"summary": "Five measured barriers for electrons, all between dichalcogenides of Mo, W or Pt, were missed by 0.07 eV on average, and the difference between two that share a sheet by 0.13 eV, against 0.29 for predicting no change. Three are differences of excitons' energies that neglect their binding, so are probably too small (Baranowski 2017, Catanzaro 2023, Zhao 2024), one is converted from a valence offset (Li 2021, with Goryca 2019's gaps), and the only one from tunnelling spectra was missed by 0.26 eV (Zhang 2025). No polar sheet, no sheet of Zr, Hf or Pd, and no gap or binding energy was checked.", "properties": {"barrier for electrons": {"bar": "missed, with only five measured junctions and four independent changes, where it asks for six of each (their error in a change was 0.13 eV, against 0.29 for predicting none)", "least_change_taken_as_resolved": "0.3 eV"}}, "failed": {"barrier for holes": "an error in a change of 1.12 eV, against a bar of 0.35 and 1.07 for predicting no change, mostly through three doubtful measurements among nine"}}, "first": {"name": "WSeS", "formula": "WSeS", "structure_type": "trigonal prisms, like MoS₂", "edges_against_the_facing_vacuum_eV": {"r2SCAN": {"valence": -5.966, "conduction": -4.127}, "HSE06": {"valence": -6.168, "conduction": -3.981}, "HSE06_with_spin_orbit_shift": {"valence": -5.938, "conduction": -4.034}}, "edges_in_this_cell's_zone": ["K", "K"], "gap_eV": 1.904, "least_direct_gap_eV": 1.904, "vacuum_rise_from_far_to_facing_side_eV": 0.709, "before_relaxing": {"symbols": ["S", "W", "Se"], "cell": [[3.1702, 0.0, 0.0], [-1.5851, 2.745474, 0.0], [0.0, 0.0, 17.387262]], "positions": [[0.0, 1.830316, 7.0], [0.0, 0.0, 8.583144], [0.0, 1.830316, 10.387262]]}, "relaxed": {"symbols": ["S", "W", "Se"], "cell": [[3.237731, 0.0, 0.0], [-1.618866, 2.803957, 0.0], [0.0, 0.0, 17.230382]], "positions": [[-0.0, 1.869305, 7.0], [-0.0, 0.0, 8.529773], [-0.0, 1.869305, 10.230382]]}}, "second": {"name": "MoSTe", "formula": "MoTeS", "structure_type": "trigonal prisms, like MoS₂", "edges_against_the_facing_vacuum_eV": {"r2SCAN": {"valence": -4.525, "conduction": -3.407}, "HSE06": {"valence": -4.752, "conduction": -3.243}, "HSE06_with_spin_orbit_shift": {"valence": -4.738, "conduction": -3.248}}, "edges_in_this_cell's_zone": ["0.06 Å⁻¹ from Γ", "K"], "gap_eV": 1.49, "least_direct_gap_eV": 1.747, "vacuum_rise_from_far_to_facing_side_eV": -1.564, "before_relaxing": {"symbols": ["S", "Mo", "Te"], "cell": [[3.1571, 0.0, 0.0], [-1.57855, 2.734129, 0.0], [0.0, 0.0, 17.622371]], "positions": [[-0.0, 1.822753, 7.0], [0.0, 0.0, 8.576602], [-0.0, 1.822753, 10.622371]]}, "relaxed": {"symbols": ["S", "Mo", "Te"], "cell": [[3.353592, 0.0, 0.0], [-1.676796, 2.904296, 0.0], [0.0, 0.0, 17.358721]], "positions": [[-0.0, 1.936197, 7.0], [-0.0, 0.0, 8.468787], [-0.0, 1.936197, 10.358721]]}}, "alignment": "type II, with electrons in WSeS and holes in MoSTe, 0.82 eV apart", "barriers_from_first_into_second_eV": {"electron": 0.67, "hole": -1.084}, "stack": {"principal_strains": [[-0.0024, -0.0024], [0.0024, 0.0024]], "spacing_A": 3.639, "rigid_binding_meV_per_A2": 18.01, "rise_of_second_sheet_by_the_dipole_eV": -0.117, "before_relaxing": {"symbols": ["S", "W", "Se", "S", "W", "Se", "S", "W", "Se", "S", "W", "Se", "S", "W", "Se", "S", "W", "Se", "S", "W", "Se", "S", "W", "Se", "S", "W", "Se", "S", "W", "Se", "S", "W", "Se", "S", "W", "Se", "S", "W", "Se", "S", "Mo", "Te", "S", "Mo", "Te", "S", "Mo", "Te", "S", "Mo", "Te", "S", "Mo", "Te", "S", "Mo", "Te", "S", "Mo", "Te", "S", "Mo", "Te", "S", "Mo", "Te", "S", "Mo", "Te", "S", "Mo", "Te", "S", "Mo", "Te"], "cell": [[11.645529, 0.0, 0.0], [-5.822764, 10.085323, 0.0], [0.0, 0.0, 24.081103]], "positions": [[-1.343714, 8.016538, 10.230382], [-2.687429, 9.309529, 8.700609], [-1.343714, 8.016538, 7.0], [1.79162, 7.240744, 10.230382], [0.447906, 8.533735, 8.700609], [1.79162, 7.240744, 7.0], [4.926955, 6.46495, 10.230382], [3.58324, 7.757941, 8.700609], [4.926955, 6.46495, 7.0], [8.06229, 5.689156, 10.230382], [6.718575, 6.982147, 8.700609], [8.06229, 5.689156, 7.0], [-0.447905, 4.913362, 10.230382], [-1.791619, 6.206353, 8.700609], [-0.447905, 4.913362, 7.0], [2.68743, 4.137568, 10.230382], [1.343715, 5.430559, 8.700609], [2.68743, 4.137568, 7.0], [5.822765, 3.361774, 10.230382], [4.47905, 4.654765, 8.700609], [5.822765, 3.361774, 7.0], [8.958099, 2.58598, 10.230382], [7.614385, 3.87897, 8.700609], [8.958099, 2.58598, 7.0], [0.447905, 1.810186, 10.230382], [-0.89581, 3.103176, 8.700609], [0.447905, 1.810186, 7.0], [3.58324, 1.034392, 10.230382], [2.239525, 2.327382, 8.700609], [3.58324, 1.034392, 7.0], [6.718574, 0.258598, 10.230382], [5.37486, 1.551588, 8.700609], [6.718574, 0.258598, 7.0], [4.031145, 9.568127, 10.230382], [8.510194, 0.775794, 8.700609], [4.031145, 9.568127, 7.0], [-4.479049, 8.792333, 10.230382], [0.0, 0.0, 8.700609], [-4.479049, 8.792333, 7.0], [8.073686, 0.17, 17.081103], [9.044147, 1.850887, 15.612316], [8.073686, 0.17, 13.722382], [5.162304, 5.212662, 17.081103], [6.132765, 6.893549, 15.612316], [5.162304, 5.212662, 13.722382], [5.162304, 1.850887, 17.081103], [6.132765, 3.531774, 15.612316], [5.162304, 1.850887, 13.722382], [-0.66046, 8.574436, 17.081103], [6.132764, 0.17, 15.612316], [-0.66046, 8.574436, 13.722382], [2.250922, 6.893549, 17.081103], [3.221383, 8.574436, 15.612316], [2.250922, 6.893549, 13.722382], [2.250922, 3.531775, 17.081103], [3.221383, 5.212662, 15.612316], [2.250922, 3.531775, 13.722382], [2.250922, 0.17, 17.081103], [3.221382, 1.850887, 15.612316], [2.250922, 0.17, 13.722382], [-0.66046, 5.212662, 17.081103], [0.310001, 6.893549, 15.612316], [-0.66046, 5.212662, 13.722382], [-0.66046, 1.850887, 17.081103], [0.31, 3.531774, 15.612316], [-0.66046, 1.850887, 13.722382], [5.162305, 8.574436, 17.081103], [0.31, 0.17, 15.612316], [5.162305, 8.574436, 13.722382], [-3.571842, 6.893549, 17.081103], [-2.601382, 8.574436, 15.612316], [-3.571842, 6.893549, 13.722382], [8.073686, 3.531775, 17.081103], [-2.601382, 5.212662, 15.612316], [8.073686, 3.531775, 13.722382]]}, "relaxed": {"symbols": ["S", "W", "Se", "S", "W", "Se", "S", "W", "Se", "S", "W", "Se", "S", "W", "Se", "S", "W", "Se", "S", "W", "Se", "S", "W", "Se", "S", "W", "Se", "S", "W", "Se", "S", "W", "Se", "S", "W", "Se", "S", "W", "Se", "S", "Mo", "Te", "S", "Mo", "Te", "S", "Mo", "Te", "S", "Mo", "Te", "S", "Mo", "Te", "S", "Mo", "Te", "S", "Mo", "Te", "S", "Mo", "Te", "S", "Mo", "Te", "S", "Mo", "Te", "S", "Mo", "Te", "S", "Mo", "Te"], "cell": [[11.645529, 0.0, 0.0], [-5.822764, 10.085323, 0.0], [0.0, 0.0, 24.231178]], "positions": [[-1.345741, 8.01429, 10.235461], [-2.687747, 9.310008, 8.705218], [-1.343996, 8.016923, 7.000493], [1.78837, 7.242488, 10.233087], [0.446591, 8.533942, 8.703352], [1.791892, 7.240516, 7.000224], [4.926888, 6.465954, 10.2369], [3.582843, 7.758026, 8.704509], [4.92674, 6.465271, 7.000529], [8.062503, 5.685543, 10.236655], [6.719182, 6.981767, 8.705134], [8.062379, 5.689451, 7.000385], [-0.446725, 4.91193, 10.231696], [-1.791905, 6.20586, 8.703172], [-0.448329, 4.913056, 7.000074], [2.689978, 4.140522, 10.233282], [1.343618, 5.430946, 8.702279], [2.686987, 4.137684, 7.0], [5.823664, 3.36214, 10.241815], [4.480292, 4.6554, 8.704045], [5.822656, 3.361826, 7.00226], [8.958369, 2.583784, 10.237987], [7.614452, 3.877922, 8.704476], [8.958363, 2.585892, 7.000549], [0.450312, 1.810273, 10.237146], [-0.89596, 3.102261, 8.703956], [0.448006, 1.810445, 7.000939], [3.584102, 1.036115, 10.238509], [2.240227, 2.328287, 8.704137], [3.582787, 1.03415, 7.000654], [6.71574, 0.259181, 10.238576], [5.374456, 1.552335, 8.704688], [6.718489, 0.258203, 7.000486], [4.029705, 9.569023, 10.239269], [8.508986, 0.775147, 8.70474], [4.030667, 9.568004, 7.001164], [-4.479334, 8.79211, 10.239777], [-9.8e-05, -0.00028, 8.705455], [-4.479012, 8.791954, 7.001243], [8.074183, 0.170066, 17.230879], [9.043839, 1.851503, 15.764327], [8.074951, 0.170677, 13.874133], [5.162493, 5.212834, 17.230921], [6.132691, 6.893505, 15.763781], [5.162493, 5.209751, 13.874691], [5.162487, 1.850826, 17.230763], [6.132489, 3.531492, 15.764324], [5.16313, 1.850258, 13.872972], [-0.660228, 8.574505, 17.231034], [6.133813, 0.170447, 15.764537], [-0.657205, 8.576814, 13.87715], [2.251342, 6.893643, 17.231158], [3.222407, 8.574653, 15.764404], [2.253209, 6.891523, 13.879485], [2.25108, 3.531614, 17.23108], [3.221695, 5.211589, 15.765182], [2.249274, 3.529022, 13.878139], [2.25104, 0.169871, 17.231015], [3.221532, 1.849925, 15.76437], [2.250995, 0.17039, 13.874297], [-0.660312, 5.212784, 17.231178], [0.310642, 6.894053, 15.765737], [-0.661826, 5.214595, 13.88064], [-0.660155, 1.850824, 17.231034], [0.309353, 3.531458, 15.765339], [-0.663615, 1.851539, 13.875964], [5.162681, 8.574555, 17.231059], [0.309959, 0.169893, 15.763584], [5.162908, 8.573419, 13.874466], [-3.571795, 6.893806, 17.231042], [-2.60107, 8.574915, 15.764111], [-3.571428, 6.895451, 13.875485], [8.073875, 3.531971, 17.230831], [-2.602289, 5.213489, 15.764945], [8.071752, 3.533198, 13.874108]]}}, "run_times": ["r²SCAN+rVV10 relaxation of a free sheet in VASP, on 10×10 k-points, 2 runs (3 atoms): 328 to 472 s each on 16 vCPUs (Intel Xeon).", "r²SCAN and HSE06 bands of a free sheet in VASP, on 18×18 k-points, 2 runs (3 atoms): 262 to 591 s each on 16 vCPUs (AMD EPYC, Intel Xeon).", "r²SCAN bands of a free sheet with spin–orbit coupling in VASP, on 36×36 k-points, 2 runs (3 atoms): 470 to 524 s each on 16 vCPUs (AMD EPYC, Intel Xeon).", "r²SCAN+rVV10 search for the stack's spacing in VASP, on 2×2 k-points (75 atoms): 2,502 s on 60 vCPUs (AMD EPYC).", "r²SCAN+rVV10 relaxation of the stack in VASP, on 2×2 k-points (75 atoms): 1,563 s on 60 vCPUs (AMD EPYC).", "r²SCAN+rVV10 energy and dipole of the stack in VASP, on 2×2 k-points (75 atoms): 1,602 s on 60 vCPUs (AMD EPYC).", "r²SCAN+rVV10 energy and dipole of the stack's lower sheet in VASP, on 2×2 k-points (39 atoms): 534 s on 60 vCPUs (AMD EPYC).", "r²SCAN+rVV10 energy and dipole of the stack's upper sheet in VASP, on 2×2 k-points (36 atoms): 367 s on 60 vCPUs (AMD EPYC)."]}